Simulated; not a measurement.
{"material": "amorphous SiO₂/largely crystalline HfO₂ with an oxide layer of 50% Ce and 50% Y", "family": "dipole layers between amorphous silica and largely crystalline hafnia", "design": {"dopant": "Y", "codopant": "Ce", "share": 50}, "added_cations_1e14_per_cm2": {"Ce": 3.63, "Y": 3.63}, "method": "Learned potentials made this structure. NEP89 quenched the two films, and PET-MAD relaxed them, and then, with every mass set to 25 u, melted the middle of the stack at 5000 K, held it at 3200 K for 4.5 ps, cooled it to 1400 K in 9 ps and then to 100 K, and relaxed it. r²SCAN at 500 eV (PAW, Γ point, dipole correction) then relaxed it for up to 12 steps, towards 0.12 eV/Å. Atoms tagged 0 stayed where the potentials put them, and those tagged 2 moved as one body. The undoped stacks' and crystalline oxides' values were calculated beforehand in the DFT code, with the same PAW files. A threshold shift is the vacuum step of a blank, which is the same stack with a layer of HfO₂, less this stack's.", "check_against_measurements": "This method missed its check: for six elements, differences between mean shifts were 0.32 V off, where 0.25 was allowed and predicting no change gives 0.44. That supports a large change's direction, and not its size. The other quantities are unchecked. No measured shift was compared for Ce. Measured with Y alone, in other stacks: −0.14 V for 0.1 nm of its oxide, and −0.22 V for 0.7 nm (Zheng et al., IEEE Transactions on Electron Devices, 2022).", "limits": "There is no silicon channel, gate metal or fixed charge, and the layer was put at the interface by hand. The potentials have no explicit long-range electrostatics. PET-MAD's energies favour large dipoles more than r²SCAN's do, so it probably exaggerates differences between layers. The slab's free faces can set its gap. The melt's height is fixed by an assumed volume for each oxide, which the added thickness mostly repeats.", "note": "This is one small glass. Its step scatters from glass to glass by 0.6 to 1.2 V, depending on the layer, so only the mean of many is a prediction. A state's shares are as the DFT code divides it among the atoms, and another division would give other shares.", "zero_of_the_shifts": "The blank only adds HfO₂ to HfO₂, which should shift nothing, yet its vacuum step lies 0.26 ± 0.05 V from that of the stack with no layer, for an unknown cause. So the zero of these shifts is unsure by about that much, and those from the blank were mostly more negative than the measured ones.", "threshold_shift_of_all_cells_V": {"mean": -0.413, "standard_error": 0.062, "cells": 125, "mean_from_the_stack_with_no_layer": -0.145}, "r2SCAN": {"vacuum_step_hafnia_less_silica_eV": -0.396, "slab_gap_eV": 1.609, "highest_filled_state_shares": {"O": 0.95, "Si": 0.0, "Hf": 0.04, "Ce": 0.0, "Y": 0.0}, "lowest_empty_state_shares": {"O": 0.03, "Si": 0.0, "Hf": 0.0, "Ce": 0.97, "Y": 0.0}, "threshold_shift_V": -1.608, "largest_force_left_eV_per_angstrom": 0.075, "dopants": {"Ce": {"effective_coordination_number": 4.22, "oxygen_bond_angstrom": 2.165, "share_of_its_oxygens_on_Si": 0.25, "share_of_its_oxygens_on_Hf": 0.62}, "Y": {"effective_coordination_number": 5.92, "oxygen_bond_angstrom": 2.278, "share_of_its_oxygens_on_Si": 0.25, "share_of_its_oxygens_on_Hf": 0.85}}, "Si_O_Si_bridges": 43, "oxygens_on_one_Si": 10, "O_O_bonds": 0}, "structure_from_the_learned_potentials": {"cell_angstrom": [10.5, 10.5, 30.0], "elements": "O O Si O Si Si Si O O O O Si O O O O O O O Si O Si O Si O Si Si O O Si O Si O O O O O Si O O Si O Si Si O O Si O O O O Si Si O O O Si O Si O O O O O O O O Si O Si Si O Hf O O Hf O Hf O O Hf O Hf O O O O O Hf Hf O O Hf O O O O Hf O O Hf O O O O O O O Hf Hf O O O O Hf O Hf O Hf Hf O O Hf Hf Hf O O Hf O O Hf O Hf O O O O Hf O Hf O O O O O O O O Ce Y Y O Y O O O Ce O O O O Ce Ce O Y O", "tags": "0111000110110110100101010110110110111100010001011111101100011000100111012211111112222121122112112121121111221221212222211222112122222111221121211111111111111111111111", "positions_angstrom": [[1.367, 3.552, 9.186], [2.23, 1.696, 13.146], [7.009, 4.644, 9.623], [4.52, 3.292, 12.861], [2.68, 0.043, 7.391], [1.785, 3.06, 7.69], [7.221, 2.867, 6.075], [8.442, 9.083, 13.878], [8.978, 8.919, 11.054], [1.906, 1.447, 7.623], [6.583, 9.968, 11.614], [4.218, 7.484, 12.284], [5.672, 4.278, 8.778], [1.17, 4.798, 17.776], [10.247, 1.332, 13.94], [3.459, 10.0, 8.737], [1.855, 8.306, 15.88], [0.466, 3.497, 6.764], [2.461, 7.602, 8.716], [0.718, 1.305, 12.614], [6.526, 1.433, 5.673], [0.016, 1.688, 15.56], [8.234, 2.994, 7.427], [7.869, 10.03, 10.625], [9.153, 5.465, 6.697], [5.266, 4.682, 12.307], [7.932, 2.395, 11.206], [6.089, 9.77, 6.907], [8.614, 0.972, 10.81], [5.725, 0.659, 12.309], [8.081, 5.749, 9.015], [0.122, 9.064, 11.053], [0.421, 2.455, 11.485], [5.876, 3.805, 6.288], [3.138, 8.023, 13.389], [0.818, 7.711, 11.604], [6.244, 4.988, 11.043], [1.364, 3.604, 10.79], [10.291, 7.312, 8.01], [7.688, 7.738, 7.485], [4.943, 3.433, 7.598], [9.398, 6.206, 12.49], [8.811, 6.591, 7.818], [9.366, 3.856, 6.544], [3.839, 0.305, 6.243], [3.819, 8.187, 10.865], [5.399, 0.698, 6.64], [2.896, 3.115, 11.006], [1.08, 5.043, 11.489], [4.096, 5.809, 12.313], [1.161, 6.402, 13.922], [0.471, 6.302, 12.365], [7.756, 3.747, 13.777], [5.242, 8.067, 8.697], [7.918, 3.353, 9.932], [3.93, 1.321, 16.951], [3.756, 8.474, 9.269], [8.5, 3.417, 5.155], [6.584, 8.789, 8.075], [4.212, 0.862, 11.75], [7.089, 2.456, 14.413], [1.533, 9.385, 7.094], [3.312, 3.668, 7.388], [7.314, 9.8, 9.124], [5.734, 7.713, 12.691], [0.505, 9.265, 9.487], [5.182, 1.82, 7.83], [2.356, 7.329, 14.635], [6.444, 1.999, 11.692], [3.456, 2.218, 12.202], [1.046, 8.33, 8.273], [0.614, 10.337, 11.941], [8.492, 9.61, 23.311], [4.994, 0.546, 24.838], [8.518, 3.287, 12.42], [3.703, 7.866, 17.285], [1.501, 9.503, 21.179], [5.127, 5.468, 19.455], [8.576, 8.9, 21.138], [4.987, 9.413, 21.191], [1.618, 5.486, 19.639], [10.239, 5.478, 23.029], [1.488, 4.359, 23.315], [3.242, 0.222, 23.026], [3.24, 5.47, 23.02], [6.659, 4.028, 19.176], [10.242, 0.228, 23.018], [8.74, 4.658, 14.628], [0.01, 9.067, 16.872], [6.742, 6.946, 24.411], [1.49, 0.544, 24.839], [6.499, 1.029, 16.612], [5.187, 2.064, 15.492], [1.487, 2.986, 24.789], [3.147, 6.707, 18.991], [8.535, 4.747, 17.409], [4.987, 2.988, 24.793], [8.566, 5.044, 19.44], [3.24, 2.944, 22.833], [7.229, 6.584, 19.505], [6.687, 2.59, 20.696], [8.489, 5.798, 24.845], [10.147, 6.248, 19.736], [5.017, 4.122, 21.186], [1.952, 1.999, 19.436], [9.331, 3.017, 18.998], [10.24, 8.201, 22.832], [6.741, 8.199, 22.828], [6.662, 8.235, 20.701], [10.242, 6.948, 24.417], [4.991, 5.797, 24.834], [4.96, 6.941, 20.761], [10.242, 2.952, 22.831], [8.406, 4.122, 21.211], [3.242, 6.943, 24.408], [3.241, 8.196, 22.824], [10.242, 1.694, 24.413], [6.743, 0.227, 23.021], [6.742, 1.692, 24.416], [3.322, 2.824, 20.685], [8.396, 1.445, 21.198], [8.492, 0.545, 24.839], [1.491, 9.61, 23.31], [3.241, 1.693, 24.417], [10.469, 8.222, 20.643], [6.399, 4.802, 13.528], [8.49, 8.24, 24.784], [3.273, 8.288, 20.612], [4.99, 8.238, 24.782], [8.493, 2.986, 24.786], [4.99, 4.355, 23.314], [6.742, 5.474, 23.023], [8.491, 4.362, 23.316], [3.484, 4.163, 19.117], [3.766, 3.553, 15.676], [6.142, 3.565, 16.549], [1.493, 8.238, 24.783], [4.992, 9.609, 23.31], [4.862, 1.621, 20.376], [7.658, 2.672, 17.543], [1.493, 5.797, 24.84], [8.61, 9.528, 16.641], [6.736, 2.948, 22.835], [3.444, 9.226, 18.798], [0.145, 8.924, 18.782], [5.219, 8.922, 16.781], [5.636, 0.531, 13.92], [9.781, 7.179, 16.506], [10.217, 5.199, 16.119], [5.296, 5.352, 15.66], [7.811, 0.301, 15.007], [7.025, 1.516, 19.006], [5.258, 0.174, 18.463], [0.719, 0.447, 16.294], [1.655, 7.013, 20.966], [3.426, 6.506, 15.542], [2.471, 2.834, 17.323], [1.536, 4.086, 21.119], [9.031, 1.896, 16.179], [5.248, 6.374, 17.602], [0.834, 3.061, 15.72], [7.725, 7.284, 13.454], [10.171, 2.092, 20.676], [6.864, 6.878, 15.359], [7.213, 7.866, 17.294], [6.687, 9.149, 18.993]]}, "structure_after_r2SCAN": {"cell_angstrom": [10.5, 10.5, 30.0], "elements": "O O Si O Si Si Si O O O O Si O O O O O O O Si O Si O Si O Si Si O O Si O Si O O O O O Si O O Si O Si Si O O Si O O O O Si Si O O O Si O Si O O O O O O O O Si O Si Si O Hf O O Hf O Hf O O Hf O Hf O O O O O Hf Hf O O Hf O O O O Hf O O Hf O O O O O O O Hf Hf O O O O Hf O Hf O Hf Hf O O Hf Hf Hf O O Hf O O Hf O Hf O O O O Hf O Hf O O O O O O O O Ce Y Y O Y O O O Ce O O O O Ce Ce O Y O", "tags": "0111000110110110100101010110110110111100010001011111101100011000100111012211111112222121122112112121121111221221212222211222112122222111221121211111111111111111111111", "positions_angstrom": [[1.367, 3.552, 9.186], [2.411, 1.729, 13.096], [7.027, 4.636, 9.604], [4.665, 3.351, 12.827], [2.68, 0.043, 7.391], [1.785, 3.06, 7.69], [7.221, 2.867, 6.075], [8.702, 9.149, 13.787], [9.056, 8.942, 11.054], [1.906, 1.447, 7.623], [6.723, 10.033, 11.644], [4.42, 7.522, 12.241], [5.672, 4.278, 8.778], [1.555, 4.801, 17.73], [10.475, 1.35, 13.944], [3.459, 10.0, 8.737], [2.219, 8.349, 15.876], [0.466, 3.497, 6.764], [2.461, 7.602, 8.716], [0.897, 1.352, 12.591], [6.526, 1.433, 5.673], [0.341, 1.736, 15.536], [8.234, 2.994, 7.427], [7.951, 10.058, 10.597], [9.153, 5.465, 6.697], [5.434, 4.729, 12.333], [8.066, 2.423, 11.16], [6.089, 9.77, 6.907], [8.72, 0.998, 10.715], [5.881, 0.726, 12.34], [8.081, 5.749, 9.015], [0.203, 9.107, 11.067], [0.577, 2.529, 11.506], [5.876, 3.805, 6.288], [3.444, 8.129, 13.402], [0.961, 7.794, 11.625], [6.338, 5.028, 11.027], [1.512, 3.658, 10.782], [10.291, 7.312, 8.01], [7.688, 7.738, 7.485], [4.943, 3.433, 7.598], [9.67, 6.213, 12.578], [8.811, 6.591, 7.818], [9.366, 3.856, 6.544], [3.839, 0.305, 6.243], [3.865, 8.182, 10.853], [5.399, 0.698, 6.64], [3.043, 3.141, 10.942], [1.322, 5.122, 11.464], [4.268, 5.859, 12.37], [1.495, 6.469, 13.899], [0.727, 6.361, 12.382], [8.012, 3.756, 13.734], [5.242, 8.067, 8.697], [7.947, 3.35, 9.872], [4.292, 1.341, 17.002], [3.756, 8.474, 9.269], [8.5, 3.417, 5.155], [6.584, 8.789, 8.075], [4.392, 0.922, 11.717], [7.38, 2.443, 14.364], [1.533, 9.385, 7.094], [3.312, 3.668, 7.388], [7.314, 9.8, 9.124], [5.968, 7.713, 12.497], [0.505, 9.265, 9.487], [5.182, 1.82, 7.83], [2.701, 7.38, 14.631], [6.607, 2.056, 11.727], [3.626, 2.273, 12.157], [1.046, 8.33, 8.273], [0.723, 10.406, 11.887], [8.99, 9.582, 23.265], [5.492, 0.518, 24.792], [8.711, 3.338, 12.325], [4.136, 7.912, 17.256], [1.984, 9.481, 21.126], [5.596, 5.468, 19.412], [9.054, 8.883, 21.089], [5.475, 9.394, 21.136], [2.08, 5.5, 19.594], [10.737, 5.45, 22.984], [1.985, 4.331, 23.269], [3.74, 0.194, 22.981], [3.738, 5.441, 22.974], [7.124, 4.012, 19.143], [10.74, 0.199, 22.973], [9.021, 4.595, 14.62], [0.398, 9.114, 16.844], [7.239, 6.917, 24.366], [1.987, 0.516, 24.794], [6.872, 1.063, 16.613], [5.512, 2.071, 15.529], [1.985, 2.958, 24.744], [3.575, 6.728, 18.93], [8.916, 4.81, 17.367], [5.484, 2.96, 24.747], [9.034, 5.05, 19.407], [3.737, 2.916, 22.787], [7.666, 6.552, 19.479], [7.155, 2.579, 20.671], [8.986, 5.77, 24.8], [10.602, 6.265, 19.694], [5.491, 4.117, 21.132], [2.368, 2.012, 19.443], [9.789, 3.053, 18.925], [10.738, 8.173, 22.787], [7.238, 8.171, 22.783], [7.138, 8.221, 20.652], [10.739, 6.92, 24.372], [5.489, 5.768, 24.789], [5.413, 6.923, 20.712], [10.74, 2.923, 22.786], [8.894, 4.099, 21.156], [3.739, 6.915, 24.362], [3.739, 8.167, 22.778], [10.74, 1.666, 24.367], [7.24, 0.198, 22.976], [7.24, 1.664, 24.371], [3.799, 2.84, 20.649], [8.879, 1.432, 21.149], [8.99, 0.516, 24.793], [1.988, 9.581, 23.265], [3.739, 1.664, 24.372], [10.94, 8.208, 20.611], [6.634, 4.8, 13.499], [8.988, 8.212, 24.739], [3.741, 8.282, 20.581], [5.488, 8.209, 24.736], [8.991, 2.958, 24.741], [5.488, 4.327, 23.268], [7.24, 5.446, 22.977], [8.989, 4.333, 23.271], [3.928, 4.169, 19.058], [4.104, 3.557, 15.683], [6.504, 3.59, 16.533], [1.991, 8.21, 24.738], [5.49, 9.581, 23.265], [5.319, 1.625, 20.335], [8.034, 2.708, 17.536], [1.991, 5.769, 24.795], [9.008, 9.573, 16.573], [7.234, 2.919, 22.79], [3.918, 9.24, 18.775], [0.561, 8.947, 18.743], [5.656, 8.936, 16.72], [5.797, 0.595, 13.943], [10.147, 7.223, 16.469], [10.555, 5.22, 16.058], [5.65, 5.362, 15.655], [8.151, 0.339, 14.986], [7.498, 1.504, 18.994], [5.72, 0.17, 18.46], [1.093, 0.523, 16.274], [2.125, 6.988, 20.942], [3.783, 6.536, 15.498], [2.806, 2.842, 17.318], [2.025, 4.098, 21.074], [9.374, 1.931, 16.173], [5.675, 6.408, 17.566], [1.168, 3.109, 15.65], [7.95, 7.369, 13.358], [10.641, 2.097, 20.619], [7.197, 6.9, 15.272], [7.653, 7.852, 17.221], [7.146, 9.113, 18.932]]}, "run_times": ["melt and quench of 2 cells with the learned potential PET-MAD, 64 runs (166 atoms): 2,122 to 6,489 s each on 4 vCPUs (AMD EPYC, Intel Xeon).", "r²SCAN relaxation, 128 runs (166 atoms): 437 to 18,633 s each on 16 vCPUs (AMD EPYC, Intel Xeon).", "HSE06 single point, 4 runs (166 atoms): 492 to 839 s each on 16 vCPUs (AMD EPYC)."]}